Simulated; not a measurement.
{"material": "amorphous La₀.₅Sm₀.₅O₁.₀₉N₀.₂₇ on Si", "family": "amorphous insulators on silicon, germanium and other cubic channels", "design": {"channel": "Si", "host": "La", "guest": "Sm", "share": 0.5, "nitrogen": 0.2}, "what": "one cell of amorphous La₀.₅Sm₀.₅O₁.₀₉N₀.₂₇", "formula": "La19Sm19N10O42", "method": "Quenched from the melt with the learned potential PET-MAD, which also gave the vibrations, and relaxed with its cell in r²SCAN (our DFT code). The gap with vibrations is from one snapshot, so its difference from the gap at rest is noisy. A gap is at Γ. It passes over one filled level for every 20 anions, and up to as many empty ones that are spread over fewer than ten atoms. The optical permittivity is from r²SCAN in VASP.", "check_against_measurements": {"summary": "This method failed its check, against internal photoemission from one group on 12 channels and photoemission from seven groups on silicon. Between channels, a change in the insulator's conduction edge over the channel's valence edge was 0.68 eV off (root mean square), where 0.5 was allowed and predicting no change gives 0.70. A change of insulator was 0.69 eV off for electrons, against 0.64, and 0.87 for holes, against 0.92. Without silica, both were about twice as far off as predicting no change. Against internal photoemission, the conduction edges of insulators other than silica lay 0.5 eV too low on silicon, on average, and 0.5 eV too high on germanium. Barriers for holes were 0.7 eV too high on average, and Al₂O₃'s and HfO₂'s on silicon 0.9 to 2.3 eV too high. Nine of the alloy channels weren't compared, SiGe among them. The channel's gap, which the barrier for electrons subtracts, is unchecked, as are the density, the permittivity and the bonds.", "properties": {}}, "known_limit": "Where our DFT code holds a lanthanide's 4f shell in the core, it uses pslibrary's PAW files with an added f projector. That projector was set by agreement with VASP, so a repeat in VASP isn't wholly independent.", "caveats": ["The learned potential treated Sm as Y. DFT has Sm with its 4f shell in the core, so the edges leave out any 4f levels.", "By our own rule, a cell is partly crystallised if its cations' strongest Bragg peak is over half a perfect crystal's. Glassy ones have 0.15 to 0.4 of it, and some lie between.", "The hybrid's gaps of these glasses can miss those of real films by about 2 eV either way. Silica's is 9.9 eV against a measured 8.9 (Afanas'ev and Stesmans, 2000)."], "quench_ps": 13.8, "partly_crystallised": false, "density_g_cm3": 6.315, "optical_permittivity_zz": 4.524, "gap_ev": {"r2scan": 2.471, "hse06": 3.194, "dielectric_dependent_pbe0": 3.708, "dielectric_dependent_pbe0_with_vibrations": 3.443}, "cations": {"La": {"anions_around": 5.684, "median_bond_angstrom": 2.452}, "Sm": {"anions_around": 5.474, "median_bond_angstrom": 2.346}}, "largest_force_left_ev_angstrom": 0.034, "structure_from_learned_potential": {"lattice_angstrom": [[11.681, 0.0, 0.0], [0.0, 11.681, 0.0], [0.0, 0.0, 11.681]], "sites_fractional": [["La", 0.7686, 0.848, 0.4697], ["La", 0.0792, 0.8466, 0.5443], ["N", 0.0624, 0.9614, 0.134], ["O", 0.0818, 0.957, 0.8497], ["La", 0.2739, 0.409, 0.0042], ["O", 0.5706, 0.0497, 0.8374], ["Sm", 0.5837, 0.2937, 0.1615], ["O", 0.2684, 0.3568, 0.5637], ["La", 0.2837, 0.0588, 0.4833], ["Sm", 0.0331, 0.3888, 0.812], ["O", 0.0747, 0.4561, 0.3767], ["N", 0.6139, 0.4879, 0.1806], ["La", 0.7072, 0.6718, 0.1043], ["Sm", 0.8153, 0.0561, 0.1508], ["O", 0.2442, 0.3951, 0.8113], ["O", 0.9922, 0.1415, 0.4884], ["O", 0.7779, 0.182, 0.6609], ["La", 0.5914, 0.4511, 0.9013], ["O", 0.687, 0.2897, 0.9978], ["O", 0.4284, 0.2828, 0.0641], ["Sm", 0.8634, 0.3533, 0.0225], ["O", 0.4224, 0.1713, 0.6121], ["N", 0.8451, 0.0105, 0.9659], ["N", 0.1535, 0.9286, 0.3785], ["N", 0.8922, 0.4876, 0.161], ["O", 0.6467, 0.0325, 0.4679], ["O", 0.2821, 0.1153, 0.8666], ["N", 0.4847, 0.2383, 0.3316], ["Sm", 0.2712, 0.2341, 0.7197], ["O", 0.8988, 0.9227, 0.6058], ["La", 0.4374, 0.0782, 0.988], ["Sm", 0.4461, 0.5813, 0.1802], ["Sm", 0.2062, 0.5883, 0.3336], ["Sm", 0.3182, 0.2431, 0.2332], ["O", 0.3714, 0.9288, 0.6277], ["La", 0.0844, 0.1179, 0.0024], ["O", 0.1635, 0.019, 0.6362], ["N", 0.8629, 0.9793, 0.3248], ["O", 0.9479, 0.7482, 0.4318], ["Sm", 0.2578, 0.9237, 0.7907], ["O", 0.9687, 0.6891, 0.9066], ["La", 0.8054, 0.1581, 0.4585], ["Sm", 0.5322, 0.0557, 0.311], ["O", 0.7986, 0.5839, 0.6313], ["O", 0.434, 0.566, 0.5397], ["O", 0.7103, 0.6502, 0.3997], ["Sm", 0.086, 0.3086, 0.5045], ["La", 0.965, 0.5666, 0.5171], ["O", 0.6318, 0.1024, 0.1601], ["O", 0.2901, 0.4585, 0.2158], ["O", 0.4158, 0.5517, 0.9871], ["O", 0.587, 0.7891, 0.5787], ["O", 0.8934, 0.3698, 0.5068], ["Sm", 0.9871, 0.8264, 0.2611], ["O", 0.3653, 0.0605, 0.1852], ["La", 0.7449, 0.1407, 0.8666], ["O", 0.0867, 0.2518, 0.6886], ["O", 0.6569, 0.4127, 0.4875], ["La", 0.757, 0.4794, 0.3241], ["La", 0.9833, 0.0793, 0.7056], ["Sm", 0.0421, 0.0799, 0.3056], ["La", 0.2633, 0.5528, 0.6694], ["O", 0.1852, 0.6663, 0.5106], ["O", 0.5207, 0.7385, 0.1063], ["Sm", 0.0505, 0.3602, 0.2105], ["O", 0.0675, 0.4387, 0.0009], ["N", 0.8346, 0.4313, 0.8358], ["O", 0.5889, 0.4387, 0.708], ["Sm", 0.9676, 0.8703, 0.9721], ["N", 0.9326, 0.2131, 0.179], ["La", 0.4624, 0.7332, 0.9123], ["N", 0.6618, 0.6392, 0.9124], ["Sm", 0.7661, 0.379, 0.6541], ["O", 0.3602, 0.8993, 0.9533], ["O", 0.3084, 0.7301, 0.7637], ["O", 0.4067, 0.9344, 0.3845], ["O", 0.1729, 0.2169, 0.3534], ["Sm", 0.0078, 0.6077, 0.0714], ["La", 0.4688, 0.3464, 0.509], ["Sm", 0.826, 0.6185, 0.8136], ["La", 0.5471, 0.0105, 0.6447], ["O", 0.0636, 0.5122, 0.6723], ["La", 0.3973, 0.7679, 0.5012], ["O", 0.1198, 0.6896, 0.2037], ["O", 0.3564, 0.6974, 0.3064], ["O", 0.9574, 0.2265, 0.8923], ["O", 0.8877, 0.7608, 0.1192], ["La", 0.2766, 0.879, 0.2172], ["O", 0.1797, 0.2589, 0.1062], ["Sm", 0.6203, 0.5969, 0.5654]]}, "structure_after_r2scan": {"lattice_angstrom": [[12.086, 0.257, 0.039], [0.257, 11.75, -0.181], [0.039, -0.181, 11.689]], "sites_fractional": [["La", 0.7837, 0.8599, 0.463], ["La", 0.0809, 0.8507, 0.5298], ["N", 0.0227, 0.9891, 0.1181], ["O", 0.0823, 0.9635, 0.8496], ["La", 0.2739, 0.4076, 0.0175], ["O", 0.5531, 0.0237, 0.8342], ["Sm", 0.5834, 0.2835, 0.161], ["O", 0.2838, 0.3667, 0.5741], ["La", 0.2839, 0.0517, 0.4899], ["Sm", 0.0421, 0.4014, 0.8148], ["O", 0.0659, 0.4632, 0.3685], ["N", 0.6197, 0.4784, 0.1815], ["La", 0.7087, 0.6627, 0.1203], ["Sm", 0.8215, 0.0712, 0.1453], ["O", 0.2504, 0.4052, 0.821], ["O", 0.9974, 0.149, 0.4902], ["O", 0.8029, 0.1823, 0.665], ["La", 0.5745, 0.4448, 0.904], ["O", 0.6744, 0.285, 0.9796], ["O", 0.4222, 0.2741, 0.0667], ["Sm", 0.8454, 0.3528, 0.0045], ["O", 0.4223, 0.1584, 0.6037], ["N", 0.8311, 0.0329, 0.9406], ["N", 0.1565, 0.9306, 0.3591], ["N", 0.8767, 0.5077, 0.1359], ["O", 0.6585, 0.0334, 0.4741], ["O", 0.2859, 0.1131, 0.876], ["N", 0.4922, 0.239, 0.3359], ["Sm", 0.2854, 0.2379, 0.7268], ["O", 0.905, 0.9223, 0.6015], ["La", 0.4379, 0.0671, 0.9985], ["Sm", 0.4493, 0.5723, 0.1919], ["Sm", 0.1932, 0.5998, 0.3303], ["Sm", 0.3177, 0.2507, 0.2516], ["O", 0.3721, 0.9175, 0.6337], ["La", 0.1058, 0.1178, 0.991], ["O", 0.1623, 0.0029, 0.6335], ["N", 0.8655, 0.9894, 0.3282], ["O", 0.9623, 0.747, 0.4168], ["Sm", 0.26, 0.9152, 0.7957], ["O", 0.9657, 0.6908, 0.8821], ["La", 0.8155, 0.1582, 0.4489], ["Sm", 0.5387, 0.0514, 0.3164], ["O", 0.7844, 0.5875, 0.6341], ["O", 0.4446, 0.5648, 0.5513], ["O", 0.7471, 0.636, 0.3872], ["Sm", 0.0902, 0.3218, 0.5142], ["La", 0.945, 0.572, 0.5132], ["O", 0.6271, 0.0881, 0.1521], ["O", 0.2931, 0.458, 0.2234], ["O", 0.4092, 0.545, 0.9999], ["O", 0.5907, 0.7996, 0.5532], ["O", 0.8928, 0.3798, 0.5021], ["Sm", 0.9897, 0.8398, 0.2445], ["O", 0.3694, 0.0593, 0.1939], ["La", 0.7103, 0.1315, 0.8436], ["O", 0.1027, 0.2494, 0.6957], ["O", 0.6584, 0.4143, 0.4846], ["La", 0.7671, 0.4448, 0.3119], ["La", 0.9859, 0.0883, 0.7014], ["Sm", 0.0596, 0.0933, 0.3014], ["La", 0.2636, 0.5526, 0.6672], ["O", 0.201, 0.6782, 0.5177], ["O", 0.5101, 0.7371, 0.1262], ["Sm", 0.0218, 0.3749, 0.2017], ["O", 0.0833, 0.4453, 0.0106], ["N", 0.8433, 0.4396, 0.8299], ["O", 0.584, 0.3709, 0.7208], ["Sm", 0.9496, 0.8844, 0.9529], ["N", 0.8718, 0.2525, 0.2202], ["La", 0.4567, 0.7275, 0.932], ["N", 0.6461, 0.6281, 0.9271], ["Sm", 0.7664, 0.3757, 0.6547], ["O", 0.3485, 0.8953, 0.9817], ["O", 0.3164, 0.7224, 0.7794], ["O", 0.412, 0.9288, 0.3886], ["O", 0.1955, 0.204, 0.3864], ["Sm", 0.0041, 0.6201, 0.0537], ["La", 0.4817, 0.3419, 0.5258], ["Sm", 0.8066, 0.6266, 0.8192], ["La", 0.5413, 0.9924, 0.6348], ["O", 0.0707, 0.4951, 0.6437], ["La", 0.3936, 0.76, 0.505], ["O", 0.1231, 0.6955, 0.1847], ["O", 0.3513, 0.6973, 0.315], ["O", 0.9834, 0.2448, 0.9103], ["O", 0.8759, 0.7725, 0.1044], ["La", 0.3055, 0.8725, 0.2176], ["O", 0.1552, 0.241, 0.1435], ["Sm", 0.6316, 0.6079, 0.5326]]}, "run_times": ["r²SCAN and HSE06 on the channel's crystal in our DFT code (8 atoms): 26 s on 16 vCPUs (Intel Xeon).", "melt, quench and vibrations of the glass with PET-MAD, 6 runs (90 atoms): 851 to 1,238 s each on 4 vCPUs (AMD EPYC, Intel Xeon).", "r²SCAN relaxation of the glass in our DFT code, 6 runs (90 atoms): 146 to 1,116 s each on 16 vCPUs (AMD EPYC, Intel Xeon).", "levels of the glass in our DFT code, once with HSE06 and twice with dielectric-dependent PBE0, 6 runs (90 atoms): 323 to 559 s each on 16 vCPUs (AMD EPYC).", "melt and quench of the insulator on the channel with PET-MAD, 10 runs (207 atoms): 811 to 1,069 s each on 16 vCPUs (AMD EPYC, Intel Xeon).", "r²SCAN relaxation of the stack in our DFT code, 10 runs (207 atoms): 183 to 457 s each on 16 vCPUs (AMD EPYC, Intel Xeon)."]}